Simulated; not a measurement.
{"series": "dissociative adsorption, as the site's atoms change (reaction: GeH₄(g) → GeH₃* + H*; crystal: Si₀.₇₅Ge₀.₂₅; face: (001)-2×1; cover of the other sites: none; site: the two atoms of one dimer; strain: that of growth on Si)", "what_changes": "the site's atoms", "about": "These values are gathered from the members' own records, and the series may have further members that aren't given here. A pair of members is compared in the methods that have both. The methods disagree on it if two put it in opposite orders, each by more than any stated margin, and it's otherwise too close to tell if one is within that margin. Signs are counted likewise. A percentage is null where the mean size is within the margin. Agreement between methods doesn't show that they're right.", "quantities": [{"quantity": "the barrier from the lowest earlier minimum on the surface to the saddle, in eV", "methods_and_checks": ["Plane-wave PAW DFT on slabs in the DFT code, with no zero-point terms. A learned potential proposed the structures, r²SCAN+rVV10 converged them, and any other method is a single point on those. This sort of step missed our check against measurements. Against 3 measured activation energies of hydrides' and HCl's sticking on Si(001) and Ge(001), with zero-point terms added and the lowest of our mechanisms for each, r²SCAN+rVV10 was off by 0.33 eV on average (98% of their mean size), and too low in each. On the same structures the error was 0.26 eV (77%) in HSE06-D3(BJ), 0.21 eV (62%) in rev-vdW-DF2, 0.19 eV (57%) in RPBE. An apparent activation energy of sticking is only a rough measure of the saddle's energy from the gas. RPBE has no dispersion term, so can put a state that dispersion binds, as it does a large adsorbed molecule, far too high. The methods' agreement is therefore also counted without it."], "members": [{"member": "at the two atoms of one dimer (bare Ge and bare Ge)", "r²SCAN+rVV10": 0.65, "HSE06-D3(BJ)": 0.74, "rev-vdW-DF2": 0.71, "RPBE": 0.62}, {"member": "at the two atoms of one dimer (bare Si and bare Ge)", "note": "Its own record lists a doubt.", "r²SCAN+rVV10": 0.42, "HSE06-D3(BJ)": 0.47, "rev-vdW-DF2": 0.4, "RPBE": 0.32}, {"member": "at the two atoms of one dimer (bare Si and bare Si)", "r²SCAN+rVV10": 0.35, "HSE06-D3(BJ)": 0.36, "rev-vdW-DF2": 0.39, "RPBE": 0.39}], "agreement": {"margin": 0.03, "all methods but RPBE": {"on_each_member's_sign": {"agree": 3, "disagree": 0}, "on_each_pair's_order": {"agree": 2, "disagree": 0, "too_close_to_tell": 1}}, "all methods": {"on_each_member's_sign": {"agree": 3, "disagree": 0}, "on_each_pair's_order": {"agree": 2, "disagree": 1}}, "HSE06-D3(BJ) against r²SCAN+rVV10": {"on_each_member's_sign": {"agree": 3, "disagree": 0}, "on_each_pair's_order": {"agree": 3, "disagree": 0}, "mean_difference": 0.05, "mean_absolute_difference_as_percent_of_the_mean_size": 10.6, "mean_absolute_difference_in_changes_between_members_as_percent_of_their_mean_size": 26.7}, "rev-vdW-DF2 against r²SCAN+rVV10": {"on_each_member's_sign": {"agree": 3, "disagree": 0}, "on_each_pair's_order": {"agree": 2, "disagree": 0, "too_close_to_tell": 1}, "mean_difference": 0.0267, "mean_absolute_difference_as_percent_of_the_mean_size": 8.5, "mean_absolute_difference_in_changes_between_members_as_percent_of_their_mean_size": 26.7}, "RPBE against r²SCAN+rVV10": {"on_each_member's_sign": {"agree": 3, "disagree": 0}, "on_each_pair's_order": {"agree": 2, "disagree": 1}, "mean_difference": -0.03, "mean_absolute_difference_as_percent_of_the_mean_size": 12.0, "mean_absolute_difference_in_changes_between_members_as_percent_of_their_mean_size": 46.7}}}, {"quantity": "the largest rise on the whole way from the reactants to the products, any desorption included, in eV", "methods_and_checks": ["Plane-wave PAW DFT on slabs in the DFT code, with no zero-point terms. A learned potential proposed the structures, r²SCAN+rVV10 converged them, and any other method is a single point on those. This sort of step missed our check against measurements. Against 3 measured activation energies of hydrides' and HCl's sticking on Si(001) and Ge(001), with zero-point terms added and the lowest of our mechanisms for each, r²SCAN+rVV10 was off by 0.33 eV on average (98% of their mean size), and too low in each. On the same structures the error was 0.26 eV (77%) in HSE06-D3(BJ), 0.21 eV (62%) in rev-vdW-DF2, 0.19 eV (57%) in RPBE. An apparent activation energy of sticking is only a rough measure of the saddle's energy from the gas. RPBE has no dispersion term, so can put a state that dispersion binds, as it does a large adsorbed molecule, far too high. The methods' agreement is therefore also counted without it."], "members": [{"member": "at the two atoms of one dimer (bare Ge and bare Ge)", "r²SCAN+rVV10": 0.65, "HSE06-D3(BJ)": 0.74, "rev-vdW-DF2": 0.71, "RPBE": 0.75}, {"member": "at the two atoms of one dimer (bare Si and bare Ge)", "note": "Its own record lists a doubt.", "r²SCAN+rVV10": 0.42, "HSE06-D3(BJ)": 0.47, "rev-vdW-DF2": 0.4, "RPBE": 0.4}, {"member": "at the two atoms of one dimer (bare Si and bare Si)", "r²SCAN+rVV10": 0.35, "HSE06-D3(BJ)": 0.36, "rev-vdW-DF2": 0.39, "RPBE": 0.39}], "agreement": {"margin": 0.03, "all methods but RPBE": {"on_each_member's_sign": {"agree": 3, "disagree": 0}, "on_each_pair's_order": {"agree": 2, "disagree": 0, "too_close_to_tell": 1}}, "all methods": {"on_each_member's_sign": {"agree": 3, "disagree": 0}, "on_each_pair's_order": {"agree": 2, "disagree": 0, "too_close_to_tell": 1}}, "HSE06-D3(BJ) against r²SCAN+rVV10": {"on_each_member's_sign": {"agree": 3, "disagree": 0}, "on_each_pair's_order": {"agree": 3, "disagree": 0}, "mean_difference": 0.05, "mean_absolute_difference_as_percent_of_the_mean_size": 10.6, "mean_absolute_difference_in_changes_between_members_as_percent_of_their_mean_size": 26.7}, "rev-vdW-DF2 against r²SCAN+rVV10": {"on_each_member's_sign": {"agree": 3, "disagree": 0}, "on_each_pair's_order": {"agree": 2, "disagree": 0, "too_close_to_tell": 1}, "mean_difference": 0.0267, "mean_absolute_difference_as_percent_of_the_mean_size": 8.5, "mean_absolute_difference_in_changes_between_members_as_percent_of_their_mean_size": 26.7}, "RPBE against r²SCAN+rVV10": {"on_each_member's_sign": {"agree": 3, "disagree": 0}, "on_each_pair's_order": {"agree": 2, "disagree": 0, "too_close_to_tell": 1}, "mean_difference": 0.04, "mean_absolute_difference_as_percent_of_the_mean_size": 11.3, "mean_absolute_difference_in_changes_between_members_as_percent_of_their_mean_size": 40.0}}}, {"quantity": "the saddle's energy from the gas, in eV", "methods_and_checks": ["Plane-wave PAW DFT on slabs in the DFT code, with no zero-point terms. A learned potential proposed the structures, r²SCAN+rVV10 converged them, and any other method is a single point on those. This sort of step missed our check against measurements. Against 3 measured activation energies of hydrides' and HCl's sticking on Si(001) and Ge(001), with zero-point terms added and the lowest of our mechanisms for each, r²SCAN+rVV10 was off by 0.33 eV on average (98% of their mean size), and too low in each. On the same structures the error was 0.26 eV (77%) in HSE06-D3(BJ), 0.21 eV (62%) in rev-vdW-DF2, 0.19 eV (57%) in RPBE. An apparent activation energy of sticking is only a rough measure of the saddle's energy from the gas. RPBE has no dispersion term, so can put a state that dispersion binds, as it does a large adsorbed molecule, far too high. The methods' agreement is therefore also counted without it."], "members": [{"member": "at the two atoms of one dimer (bare Ge and bare Ge)", "r²SCAN+rVV10": 0.22, "HSE06-D3(BJ)": 0.2, "rev-vdW-DF2": 0.36, "RPBE": 0.75}, {"member": "at the two atoms of one dimer (bare Si and bare Ge)", "note": "Its own record lists a doubt.", "r²SCAN+rVV10": -0.07, "HSE06-D3(BJ)": -0.13, "rev-vdW-DF2": -0.03, "RPBE": 0.4}, {"member": "at the two atoms of one dimer (bare Si and bare Si)", "r²SCAN+rVV10": -0.06, "HSE06-D3(BJ)": -0.14, "rev-vdW-DF2": 0.03, "RPBE": 0.4}], "agreement": {"margin": 0.03, "all methods but RPBE": {"on_each_member's_sign": {"agree": 1, "disagree": 0, "too_close_to_tell": 2}, "on_each_pair's_order": {"agree": 2, "disagree": 0, "too_close_to_tell": 1}}, "all methods": {"on_each_member's_sign": {"agree": 1, "disagree": 2}, "on_each_pair's_order": {"agree": 2, "disagree": 0, "too_close_to_tell": 1}}, "HSE06-D3(BJ) against r²SCAN+rVV10": {"on_each_member's_sign": {"agree": 3, "disagree": 0}, "on_each_pair's_order": {"agree": 2, "disagree": 0, "too_close_to_tell": 1}, "mean_difference": -0.0533, "mean_absolute_difference_as_percent_of_the_mean_size": 45.7, "mean_absolute_difference_in_changes_between_members_as_percent_of_their_mean_size": 20.7}, "rev-vdW-DF2 against r²SCAN+rVV10": {"on_each_member's_sign": {"agree": 1, "disagree": 0, "too_close_to_tell": 2}, "on_each_pair's_order": {"agree": 2, "disagree": 0, "too_close_to_tell": 1}, "mean_difference": 0.09, "mean_absolute_difference_as_percent_of_the_mean_size": 77.1, "mean_absolute_difference_in_changes_between_members_as_percent_of_their_mean_size": 34.5}, "RPBE against r²SCAN+rVV10": {"on_each_member's_sign": {"agree": 1, "disagree": 2}, "on_each_pair's_order": {"agree": 2, "disagree": 0, "too_close_to_tell": 1}, "mean_difference": 0.487, "mean_absolute_difference_as_percent_of_the_mean_size": 417.1, "mean_absolute_difference_in_changes_between_members_as_percent_of_their_mean_size": 24.1}}}, {"quantity": "the adsorption energy, in eV", "methods_and_checks": ["Plane-wave PAW DFT on slabs in the DFT code, with no zero-point terms. A learned potential proposed the structures, r²SCAN+rVV10 converged them, and any other method is a single point on those. This sort of step missed our check against measurements. Against 3 measured activation energies of hydrides' and HCl's sticking on Si(001) and Ge(001), with zero-point terms added and the lowest of our mechanisms for each, r²SCAN+rVV10 was off by 0.33 eV on average (98% of their mean size), and too low in each. On the same structures the error was 0.26 eV (77%) in HSE06-D3(BJ), 0.21 eV (62%) in rev-vdW-DF2, 0.19 eV (57%) in RPBE. An apparent activation energy of sticking is only a rough measure of the saddle's energy from the gas. RPBE has no dispersion term, so can put a state that dispersion binds, as it does a large adsorbed molecule, far too high. The methods' agreement is therefore also counted without it."], "members": [{"member": "at the two atoms of one dimer (bare Ge and bare Ge)", "r²SCAN+rVV10": -0.42, "HSE06-D3(BJ)": -0.54, "rev-vdW-DF2": -0.36, "RPBE": 0.13}, {"member": "at the two atoms of one dimer (bare Si and bare Ge)", "note": "Its own record lists a doubt.", "r²SCAN+rVV10": -0.49, "HSE06-D3(BJ)": -0.6, "rev-vdW-DF2": -0.42, "RPBE": 0.08}, {"member": "at the two atoms of one dimer (bare Si and bare Si)", "r²SCAN+rVV10": -0.41, "HSE06-D3(BJ)": -0.5, "rev-vdW-DF2": -0.35, "RPBE": 0.01}], "agreement": {"margin": 0.03, "all methods but RPBE": {"on_each_member's_sign": {"agree": 3, "disagree": 0}, "on_each_pair's_order": {"agree": 2, "disagree": 0, "too_close_to_tell": 1}}, "all methods": {"on_each_member's_sign": {"agree": 0, "disagree": 2, "too_close_to_tell": 1}, "on_each_pair's_order": {"agree": 1, "disagree": 2}}, "HSE06-D3(BJ) against r²SCAN+rVV10": {"on_each_member's_sign": {"agree": 3, "disagree": 0}, "on_each_pair's_order": {"agree": 2, "disagree": 0, "too_close_to_tell": 1}, "mean_difference": -0.107, "mean_absolute_difference_as_percent_of_the_mean_size": 24.2, "mean_absolute_difference_in_changes_between_members_as_percent_of_their_mean_size": 37.5}, "rev-vdW-DF2 against r²SCAN+rVV10": {"on_each_member's_sign": {"agree": 3, "disagree": 0}, "on_each_pair's_order": {"agree": 2, "disagree": 0, "too_close_to_tell": 1}, "mean_difference": 0.0633, "mean_absolute_difference_as_percent_of_the_mean_size": 14.4, "mean_absolute_difference_in_changes_between_members_as_percent_of_their_mean_size": 12.5}, "RPBE against r²SCAN+rVV10": {"on_each_member's_sign": {"agree": 0, "disagree": 2, "too_close_to_tell": 1}, "on_each_pair's_order": {"agree": 1, "disagree": 1, "too_close_to_tell": 1}, "mean_difference": 0.513, "mean_absolute_difference_as_percent_of_the_mean_size": 116.7, "mean_absolute_difference_in_changes_between_members_as_percent_of_their_mean_size": 187.5}}}, {"quantity": "the reaction energy, in eV", "methods_and_checks": ["Plane-wave PAW DFT on slabs in the DFT code, with no zero-point terms. A learned potential proposed the structures, r²SCAN+rVV10 converged them, and any other method is a single point on those. This sort of step missed our check against measurements. Against 3 measured activation energies of hydrides' and HCl's sticking on Si(001) and Ge(001), with zero-point terms added and the lowest of our mechanisms for each, r²SCAN+rVV10 was off by 0.33 eV on average (98% of their mean size), and too low in each. On the same structures the error was 0.26 eV (77%) in HSE06-D3(BJ), 0.21 eV (62%) in rev-vdW-DF2, 0.19 eV (57%) in RPBE. An apparent activation energy of sticking is only a rough measure of the saddle's energy from the gas. RPBE has no dispersion term, so can put a state that dispersion binds, as it does a large adsorbed molecule, far too high. The methods' agreement is therefore also counted without it."], "members": [{"member": "at the two atoms of one dimer (bare Ge and bare Ge)", "r²SCAN+rVV10": -1.72, "HSE06-D3(BJ)": -1.8, "rev-vdW-DF2": -1.4, "RPBE": -1.01}, {"member": "at the two atoms of one dimer (bare Si and bare Ge)", "note": "Its own record lists a doubt.", "r²SCAN+rVV10": -2.04, "HSE06-D3(BJ)": -2.11, "rev-vdW-DF2": -1.75, "RPBE": -1.35}, {"member": "at the two atoms of one dimer (bare Si and bare Si)", "r²SCAN+rVV10": -2.34, "HSE06-D3(BJ)": -2.4, "rev-vdW-DF2": -2.1, "RPBE": -1.72}], "agreement": {"margin": 0.03, "all methods but RPBE": {"on_each_member's_sign": {"agree": 3, "disagree": 0}, "on_each_pair's_order": {"agree": 3, "disagree": 0}}, "all methods": {"on_each_member's_sign": {"agree": 3, "disagree": 0}, "on_each_pair's_order": {"agree": 3, "disagree": 0}}, "HSE06-D3(BJ) against r²SCAN+rVV10": {"on_each_member's_sign": {"agree": 3, "disagree": 0}, "on_each_pair's_order": {"agree": 3, "disagree": 0}, "mean_difference": -0.07, "mean_absolute_difference_as_percent_of_the_mean_size": 3.4, "mean_absolute_difference_in_changes_between_members_as_percent_of_their_mean_size": 3.2}, "rev-vdW-DF2 against r²SCAN+rVV10": {"on_each_member's_sign": {"agree": 3, "disagree": 0}, "on_each_pair's_order": {"agree": 3, "disagree": 0}, "mean_difference": 0.283, "mean_absolute_difference_as_percent_of_the_mean_size": 13.9, "mean_absolute_difference_in_changes_between_members_as_percent_of_their_mean_size": 12.9}, "RPBE against r²SCAN+rVV10": {"on_each_member's_sign": {"agree": 3, "disagree": 0}, "on_each_pair's_order": {"agree": 3, "disagree": 0}, "mean_difference": 0.673, "mean_absolute_difference_as_percent_of_the_mean_size": 33.1, "mean_absolute_difference_in_changes_between_members_as_percent_of_their_mean_size": 14.5}}}]}